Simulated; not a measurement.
{"material": "amorphous Al₁O₀.₆N₀.₆ on Ge", "family": "amorphous insulators on silicon, germanium and other cubic channels", "design": {"channel": "Ge", "host": "Al", "guest": "Al", "share": 0.2, "nitrogen": 0.5}, "what": "one periodic stack of amorphous Al₁O₀.₆N₀.₆ and Ge(001), with two interfaces", "formula": "Al76Ge88N52O52", "method": "A stack is periodic, with two abrupt interfaces on Ge(001), and has no native oxide, interlayer, hydrogen or fixed charge. The insulator has just enough extra anions to take the electrons of the faces' cut bonds. The insulator was melted and quenched between the faces by the learned potential PET-MAD, with every mass set to 25 u, under restraints that keep the channel whole, its back bonds free of anions, the anions apart and the film unpolarised. Then r²SCAN relaxed it for up to about eight steps at one k-point, with the channel's inner planes held, and lined up the two sides by the potentials at their atoms. The insulator's edges are medians over 6 cells of the glass alone, which PET-MAD quenched and r²SCAN relaxed. They are from PBE0 with 1/ε∞ of exact exchange, in one snapshot of PET-MAD's zero-point and 300 K vibrations. The channel's edges are HSE06's at r²SCAN's lattice, with the valence edge raised as spin–orbit coupling raises r²SCAN's. The code is our DFT code, but for the channel's lattice and spin–orbit shift and the glass's ε∞, which are VASP's.", "check_against_measurements": {"summary": "This method failed its check, against internal photoemission from one group on 12 channels and photoemission from seven groups on silicon. Between channels, a change in the insulator's conduction edge over the channel's valence edge was 0.68 eV off (root mean square), where 0.5 was allowed and predicting no change gives 0.70. A change of insulator was 0.69 eV off for electrons, against 0.64, and 0.87 for holes, against 0.92. Without silica, both were about twice as far off as predicting no change. Against internal photoemission, the conduction edges of insulators other than silica lay 0.5 eV too low on silicon, on average, and 0.5 eV too high on germanium. Barriers for holes were 0.7 eV too high on average, and Al₂O₃'s and HfO₂'s on silicon 0.9 to 2.3 eV too high. Nine of the alloy channels weren't compared, SiGe among them. The channel's gap, which the barrier for electrons subtracts, is unchecked, as are the density, the permittivity and the bonds.", "properties": {}}, "caveats": ["The potential feels no long-range field, and it sets where the ions near the interface end up, and so the interface's dipole. Melting eight pairs again in r²SCAN moved their mean barriers by up to 0.7 eV, and the standard errors leave that out.", "A stack has a gap if r²SCAN gives it over 0.3 eV at its one k-point. The others are averaged in, and the mean is unsound if they are the majority.", "By our own rule, a cell is partly crystallised if its cations' strongest Bragg peak is over half a perfect crystal's. Glassy ones have 0.15 to 0.4 of it, and some lie between.", "The hybrid's gaps of these glasses can miss those of real films by about 2 eV either way. Silica's is 9.9 eV against a measured 8.9 (Afanas'ev and Stesmans, 2000)."], "against_photoemission": "This very pair wasn't compared. In the check's Al₂O₃ on Ge, the insulator's conduction edge over the channel's valence edge is 0.58 eV above one group's measured value, and the barrier for holes is 0.48 eV above what follows from that group's gap of the insulator. Nitrogen moves the valence edge, and this design may miss by another amount.", "this_stack": {"electron_barrier_ev": 1.913, "hole_barrier_ev": 2.169, "r2scan_gap_at_one_k_point_ev": 0.301}, "mean_of_all_stacks": {"electron_barrier_ev": null, "hole_barrier_ev": null, "percent_with_a_gap": 20.0}, "partly_crystallised": false, "strongest_bragg_peak_of_the_cations": 0.147, "mean_atom_of_the_channel_faces": {"bonds_to_insulator_anions": 1.75, "bonds_to_insulator_cations": 0.25, "bonds_along_the_face": 0.0, "share_with_under_four_bonds": 0.25}, "largest_force_left_ev_angstrom": 0.093, "quench_ps": 13.8, "structure_from_learned_potential": {"lattice_angstrom": [[11.361, 0.0, 0.0], [0.0, 11.361, 0.0], [0.0, 0.0, 32.951]], "sites_fractional": [["Ge", 0.0079, 0.0335, 0.437], ["Ge", 0.1947, 0.194, 0.4303], ["Ge", 0.9864, 0.4838, 0.4387], ["Ge", 0.2832, 0.784, 0.4349], ["Ge", 0.4468, 0.0156, 0.4402], ["Ge", 0.8025, 0.2855, 0.4393], ["Ge", 0.4789, 0.4895, 0.4199], ["Ge", 0.7104, 0.696, 0.4295], ["Ge", 0.1268, 0.3733, 0.3922], ["Ge", 0.3555, 0.1201, 0.384], ["Ge", 0.1167, 0.8761, 0.3943], ["Ge", 0.3611, 0.6372, 0.3836], ["Ge", 0.6322, 0.3636, 0.3899], ["Ge", 0.8803, 0.1362, 0.3887], ["Ge", 0.6141, 0.8896, 0.3982], ["Ge", 0.872, 0.6091, 0.3878], ["Ge", 0.0026, 0.257, 0.345], ["Ge", 0.238, 0.9893, 0.3442], ["Ge", 0.9969, 0.7481, 0.348], ["Ge", 0.2435, 0.499, 0.3451], ["Ge", 0.4978, 0.2443, 0.3464], ["Ge", 0.748, 0.0001, 0.3493], ["Ge", 0.5059, 0.7571, 0.3466], ["Ge", 0.7456, 0.4912, 0.3439], ["Ge", 0.125, 0.125, 0.3017], ["Ge", 0.375, 0.375, 0.3017], ["Ge", 0.125, 0.625, 0.3017], ["Ge", 0.375, 0.875, 0.3017], ["Ge", 0.625, 0.125, 0.3017], ["Ge", 0.875, 0.375, 0.3017], ["Ge", 0.625, 0.625, 0.3017], ["Ge", 0.875, 0.875, 0.3017], ["Ge", 0.0, 0.0, 0.2586], ["Ge", 0.25, 0.25, 0.2586], ["Ge", 0.0, 0.5, 0.2586], ["Ge", 0.25, 0.75, 0.2586], ["Ge", 0.5, 0.0, 0.2586], ["Ge", 0.75, 0.25, 0.2586], ["Ge", 0.5, 0.5, 0.2586], ["Ge", 0.75, 0.75, 0.2586], ["Ge", 0.125, 0.375, 0.2155], ["Ge", 0.375, 0.125, 0.2155], ["Ge", 0.125, 0.875, 0.2155], ["Ge", 0.375, 0.625, 0.2155], ["Ge", 0.625, 0.375, 0.2155], ["Ge", 0.875, 0.125, 0.2155], ["Ge", 0.625, 0.875, 0.2155], ["Ge", 0.875, 0.625, 0.2155], ["Ge", 0.0, 0.25, 0.1724], ["Ge", 0.25, 0.0, 0.1724], ["Ge", 0.0, 0.75, 0.1724], ["Ge", 0.25, 0.5, 0.1724], ["Ge", 0.5, 0.25, 0.1724], ["Ge", 0.75, 0.0, 0.1724], ["Ge", 0.5, 0.75, 0.1724], ["Ge", 0.75, 0.5, 0.1724], ["Ge", 0.125, 0.125, 0.1293], ["Ge", 0.375, 0.375, 0.1293], ["Ge", 0.125, 0.625, 0.1293], ["Ge", 0.375, 0.875, 0.1293], ["Ge", 0.625, 0.125, 0.1293], ["Ge", 0.875, 0.375, 0.1293], ["Ge", 0.625, 0.625, 0.1293], ["Ge", 0.875, 0.875, 0.1293], ["Ge", 0.0063, 0.9956, 0.0824], ["Ge", 0.2506, 0.2596, 0.0859], ["Ge", 0.0046, 0.4993, 0.0864], ["Ge", 0.254, 0.7538, 0.0838], ["Ge", 0.5039, 0.0043, 0.0845], ["Ge", 0.7491, 0.2568, 0.0846], ["Ge", 0.5031, 0.4974, 0.0888], ["Ge", 0.7548, 0.7569, 0.0851], ["Ge", 0.1455, 0.4022, 0.0417], ["Ge", 0.3905, 0.1488, 0.0441], ["Ge", 0.1437, 0.8798, 0.0331], ["Ge", 0.4067, 0.6412, 0.0479], ["Ge", 0.6352, 0.3985, 0.042], ["Ge", 0.8988, 0.1509, 0.0433], ["Ge", 0.6515, 0.9058, 0.041], ["Ge", 0.8899, 0.631, 0.044], ["Ge", 0.0458, 0.2564, 0.0001], ["Ge", 0.2607, 0.0458, 0.9978], ["Ge", 0.0039, 0.7465, 0.9947], ["Ge", 0.2832, 0.5374, 0.9995], ["Ge", 0.4944, 0.2973, 0.997], ["Ge", 0.753, 0.0755, 0.9976], ["Ge", 0.5586, 0.7444, 0.0054], ["Ge", 0.7498, 0.5385, 0.9974], ["N", 0.7555, 0.6888, 0.8908], ["O", 0.6881, 0.013, 0.71], ["Al", 0.567, 0.3624, 0.7736], ["O", 0.6435, 0.4455, 0.8779], ["Al", 0.4164, 0.1677, 0.9226], ["Al", 0.6308, 0.6361, 0.7749], ["O", 0.0252, 0.2825, 0.7713], ["N", 0.7253, 0.1425, 0.9497], ["Al", 0.0613, 0.6053, 0.6655], ["Al", 0.8964, 0.5109, 0.7657], ["Al", 0.7742, 0.7828, 0.737], ["N", 0.2105, 0.873, 0.5961], ["O", 0.556, 0.8815, 0.8324], ["Al", 0.1873, 0.8005, 0.6474], ["N", 0.399, 0.8328, 0.8976], ["N", 0.3259, 0.852, 0.6723], ["N", 0.0419, 0.7707, 0.6781], ["Al", 0.8392, 0.6631, 0.8212], ["Al", 0.5293, 0.9073, 0.7782], ["Al", 0.4012, 0.7039, 0.9343], ["Al", 0.3224, 0.3164, 0.7214], ["Al", 0.0629, 0.1238, 0.6886], ["N", 0.4914, 0.1381, 0.4707], ["O", 0.3761, 0.0446, 0.9568], ["N", 0.5195, 0.2928, 0.9399], ["Al", 0.6891, 0.9276, 0.6663], ["Al", 0.6151, 0.1614, 0.5022], ["O", 0.5741, 0.839, 0.6464], ["Al", 0.4432, 0.1253, 0.6369], ["O", 0.288, 0.1432, 0.6267], ["O", 0.1312, 0.8836, 0.9006], ["N", 0.4805, 0.4354, 0.4713], ["N", 0.4443, 0.8054, 0.9755], ["N", 0.93, 0.7328, 0.9484], ["Al", 0.5796, 0.5593, 0.4869], ["Al", 0.6826, 0.7257, 0.5524], ["Al", 0.7592, 0.3886, 0.8425], ["Al", 0.6896, 0.3034, 0.9275], ["Al", 0.5179, 0.4909, 0.7015], ["O", 0.7812, 0.3092, 0.6384], ["O", 0.5678, 0.4424, 0.5895], ["Al", 0.5035, 0.5848, 0.5779], ["Al", 0.6327, 0.682, 0.6581], ["Al", 0.8367, 0.1055, 0.5179], ["N", 0.2005, 0.6369, 0.6363], ["N", 0.8189, 0.0878, 0.7822], ["Al", 0.7193, 0.0222, 0.9102], ["N", 0.3849, 0.8769, 0.7532], ["O", 0.4509, 0.0671, 0.6863], ["Al", 0.2661, 0.7843, 0.7779], ["Al", 0.2065, 0.1219, 0.8609], ["N", 0.6537, 0.488, 0.6692], ["Al", 0.0552, 0.3595, 0.7189], ["Al", 0.8131, 0.4428, 0.6763], ["N", 0.3094, 0.0025, 0.8434], ["Al", 0.6482, 0.7605, 0.8499], ["Al", 0.8536, 0.1778, 0.6177], ["O", 0.5006, 0.6529, 0.6898], ["O", 0.3593, 0.5223, 0.5824], ["O", 0.5638, 0.6293, 0.4356], ["Al", 0.2771, 0.6579, 0.5879], ["N", 0.8015, 0.6458, 0.7646], ["Al", 0.8918, 0.7345, 0.6593], ["Al", 0.8674, 0.2516, 0.7614], ["O", 0.1357, 0.9917, 0.7059], ["Al", 0.9264, 0.8615, 0.5129], ["Al", 0.8261, 0.0336, 0.7314], ["O", 0.5616, 0.2797, 0.5284], ["O", 0.1444, 0.4134, 0.842], ["O", 0.8267, 0.7415, 0.5224], ["Al", 0.6821, 0.1402, 0.8081], ["O", 0.3694, 0.4414, 0.6864], ["O", 0.0736, 0.8086, 0.519], ["Al", 0.3859, 0.7449, 0.712], ["N", 0.3418, 0.3078, 0.5468], ["N", 0.0985, 0.3251, 0.5488], ["Al", 0.0471, 0.1802, 0.574], ["Al", 0.431, 0.8543, 0.6269], ["N", 0.1236, 0.4958, 0.6981], ["O", 0.6853, 0.6483, 0.6034], ["O", 0.6916, 0.8684, 0.5696], ["N", 0.1441, 0.1382, 0.9787], ["O", 0.3819, 0.4488, 0.8795], ["Al", 0.2575, 0.8625, 0.873], ["N", 0.8862, 0.3919, 0.7245], ["N", 0.8738, 0.5048, 0.5541], ["O", 0.0021, 0.5953, 0.4817], ["O", 0.3791, 0.4065, 0.9845], ["N", 0.5331, 0.078, 0.7862], ["N", 0.0158, 0.3133, 0.9501], ["O", 0.8943, 0.892, 0.7372], ["N", 0.5668, 0.6415, 0.5316], ["Al", 0.6337, 0.3699, 0.6314], ["Al", 0.0472, 0.8674, 0.7229], ["O", 0.4793, 0.3819, 0.8157], ["Al", 0.1219, 0.2074, 0.9281], ["Al", 0.0216, 0.5196, 0.84], ["Al", 0.0023, 0.9584, 0.8923], ["O", 0.8593, 0.935, 0.9164], ["Al", 0.2856, 0.0241, 0.5887], ["N", 0.9039, 0.5665, 0.6509], ["Al", 0.2346, 0.4263, 0.5663], ["Al", 0.7708, 0.7922, 0.9367], ["O", 0.7549, 0.1915, 0.4802], ["O", 0.9832, 0.9308, 0.8376], ["O", 0.9436, 0.9444, 0.5607], ["Al", 0.3182, 0.9804, 0.7113], ["Al", 0.4834, 0.3214, 0.5714], ["O", 0.5274, 0.2483, 0.6204], ["Al", 0.9395, 0.3619, 0.5377], ["O", 0.2218, 0.7753, 0.8304], ["N", 0.8662, 0.4908, 0.8215], ["Al", 0.1296, 0.6645, 0.5059], ["O", 0.2387, 0.3955, 0.7594], ["N", 0.9178, 0.997, 0.4828], ["N", 0.2712, 0.2244, 0.9024], ["N", 0.488, 0.2962, 0.7297], ["N", 0.9876, 0.6855, 0.8452], ["Al", 0.215, 0.2248, 0.5258], ["N", 0.0263, 0.1677, 0.6311], ["O", 0.7768, 0.82, 0.8226], ["N", 0.7579, 0.0252, 0.6224], ["N", 0.0442, 0.1211, 0.8848], ["O", 0.2112, 0.3889, 0.6207], ["Al", 0.175, 0.2499, 0.6399], ["N", 0.8208, 0.3065, 0.888], ["N", 0.2635, 0.2483, 0.4742], ["O", 0.2329, 0.6765, 0.4687], ["O", 0.4235, 0.7216, 0.5977], ["O", 0.7401, 0.5862, 0.4728], ["Al", 0.8878, 0.1701, 0.8757], ["Al", 0.1072, 0.9228, 0.5568], ["Al", 0.8376, 0.9679, 0.8219], ["Al", 0.285, 0.3419, 0.8602], ["O", 0.0538, 0.5378, 0.7787], ["O", 0.8856, 0.7596, 0.6061], ["N", 0.4583, 0.0037, 0.598], ["O", 0.9225, 0.1397, 0.7116], ["Al", 0.154, 0.3228, 0.7968], ["N", 0.2939, 0.5858, 0.9477], ["Al", 0.4925, 0.138, 0.7333], ["Al", 0.9082, 0.4022, 0.9239], ["Al", 0.9297, 0.6634, 0.8979], ["N", 0.8905, 0.205, 0.5587], ["N", 0.5828, 0.6302, 0.8272], ["Al", 0.3556, 0.1043, 0.7991], ["Al", 0.8303, 0.9007, 0.5937], ["N", 0.3654, 0.8949, 0.4604], ["O", 0.5126, 0.5852, 0.9225], ["N", 0.1678, 0.0793, 0.5518], ["N", 0.7609, 0.0736, 0.8583], ["Al", 0.4073, 0.466, 0.9323], ["Al", 0.454, 0.9528, 0.8629], ["Al", 0.4198, 0.2902, 0.4916], ["Al", 0.1851, 0.5437, 0.7475], ["N", 0.9026, 0.3786, 0.4709], ["Al", 0.2481, 0.4945, 0.659], ["N", 0.2898, 0.6589, 0.7455], ["N", 0.1677, 0.2521, 0.6957], ["Al", 0.6697, 0.5665, 0.917], ["Al", 0.8601, 0.5885, 0.5078], ["O", 0.1094, 0.8283, 0.7697], ["O", 0.6428, 0.8968, 0.9306], ["O", 0.6863, 0.0677, 0.537], ["O", 0.1815, 0.5912, 0.5491], ["Al", 0.5136, 0.4943, 0.8491], ["Al", 0.8439, 0.5935, 0.599], ["Al", 0.4769, 0.9226, 0.9395], ["N", 0.2577, 0.2228, 0.8201], ["N", 0.7618, 0.4513, 0.9493], ["Al", 0.0665, 0.8042, 0.8218], ["O", 0.5109, 0.0567, 0.8983], ["O", 0.6243, 0.7947, 0.7571], ["N", 0.6824, 0.6752, 0.9744], ["N", 0.7125, 0.2993, 0.7956], ["N", 0.7555, 0.7767, 0.6817], ["Al", 0.6231, 0.0038, 0.582], ["O", 0.5768, 0.5088, 0.7512], ["O", 0.3286, 0.1126, 0.7457], ["O", 0.9777, 0.5156, 0.8969]]}, "structure_after_r2scan": {"lattice_angstrom": [[11.361, 0.0, 0.0], [0.0, 11.361, 0.0], [0.0, 0.0, 32.951]], "sites_fractional": [["Ge", 0.9892, 0.0168, 0.4349], ["Ge", 0.1798, 0.1766, 0.4293], ["Ge", 0.9765, 0.4667, 0.4369], ["Ge", 0.2739, 0.7708, 0.4326], ["Ge", 0.4357, 0.0037, 0.4407], ["Ge", 0.7884, 0.2729, 0.4384], ["Ge", 0.4653, 0.4767, 0.4193], ["Ge", 0.6979, 0.6732, 0.4311], ["Ge", 0.126, 0.3665, 0.3908], ["Ge", 0.3522, 0.1156, 0.3831], ["Ge", 0.1102, 0.8693, 0.3943], ["Ge", 0.3572, 0.6298, 0.3826], ["Ge", 0.625, 0.3608, 0.3901], ["Ge", 0.8711, 0.1306, 0.3879], ["Ge", 0.6086, 0.88, 0.3976], ["Ge", 0.8683, 0.6011, 0.3871], ["Ge", 0.9981, 0.2517, 0.345], ["Ge", 0.2334, 0.9851, 0.3439], ["Ge", 0.9932, 0.7441, 0.3475], ["Ge", 0.2397, 0.4947, 0.3437], ["Ge", 0.4946, 0.2404, 0.3458], ["Ge", 0.7419, 0.9956, 0.3485], ["Ge", 0.5018, 0.7509, 0.3466], ["Ge", 0.7395, 0.487, 0.3438], ["Ge", 0.125, 0.125, 0.3017], ["Ge", 0.375, 0.375, 0.3017], ["Ge", 0.125, 0.625, 0.3017], ["Ge", 0.375, 0.875, 0.3017], ["Ge", 0.625, 0.125, 0.3017], ["Ge", 0.875, 0.375, 0.3017], ["Ge", 0.625, 0.625, 0.3017], ["Ge", 0.875, 0.875, 0.3017], ["Ge", 0.0, 0.0, 0.2586], ["Ge", 0.25, 0.25, 0.2586], ["Ge", 0.0, 0.5, 0.2586], ["Ge", 0.25, 0.75, 0.2586], ["Ge", 0.5, 0.0, 0.2586], ["Ge", 0.75, 0.25, 0.2586], ["Ge", 0.5, 0.5, 0.2586], ["Ge", 0.75, 0.75, 0.2586], ["Ge", 0.125, 0.375, 0.2155], ["Ge", 0.375, 0.125, 0.2155], ["Ge", 0.125, 0.875, 0.2155], ["Ge", 0.375, 0.625, 0.2155], ["Ge", 0.625, 0.375, 0.2155], ["Ge", 0.875, 0.125, 0.2155], ["Ge", 0.625, 0.875, 0.2155], ["Ge", 0.875, 0.625, 0.2155], ["Ge", 0.0, 0.25, 0.1724], ["Ge", 0.25, 0.0, 0.1724], ["Ge", 0.0, 0.75, 0.1724], ["Ge", 0.25, 0.5, 0.1724], ["Ge", 0.5, 0.25, 0.1724], ["Ge", 0.75, 0.0, 0.1724], ["Ge", 0.5, 0.75, 0.1724], ["Ge", 0.75, 0.5, 0.1724], ["Ge", 0.125, 0.125, 0.1293], ["Ge", 0.375, 0.375, 0.1293], ["Ge", 0.125, 0.625, 0.1293], ["Ge", 0.375, 0.875, 0.1293], ["Ge", 0.625, 0.125, 0.1293], ["Ge", 0.875, 0.375, 0.1293], ["Ge", 0.625, 0.625, 0.1293], ["Ge", 0.875, 0.875, 0.1293], ["Ge", 0.005, 0.9926, 0.0823], ["Ge", 0.251, 0.2561, 0.0866], ["Ge", 0.0036, 0.4977, 0.0869], ["Ge", 0.2532, 0.7516, 0.0844], ["Ge", 0.505, 0.0021, 0.085], ["Ge", 0.7498, 0.2532, 0.085], ["Ge", 0.5039, 0.4934, 0.0895], ["Ge", 0.7561, 0.753, 0.0854], ["Ge", 0.1378, 0.3906, 0.0424], ["Ge", 0.3841, 0.1392, 0.0445], ["Ge", 0.1395, 0.872, 0.0321], ["Ge", 0.4021, 0.6335, 0.0494], ["Ge", 0.627, 0.3857, 0.0419], ["Ge", 0.8943, 0.1438, 0.043], ["Ge", 0.6458, 0.8919, 0.0411], ["Ge", 0.8806, 0.6186, 0.0433], ["Ge", 0.0395, 0.2466, 0.9992], ["Ge", 0.2531, 0.0383, 0.9985], ["Ge", 0.9918, 0.7313, 0.9921], ["Ge", 0.2752, 0.5256, 0.0036], ["Ge", 0.4835, 0.2839, 0.997], ["Ge", 0.7497, 0.0588, 0.9978], ["Ge", 0.5476, 0.7349, 0.0059], ["Ge", 0.7377, 0.5243, 0.9978], ["N", 0.7362, 0.6687, 0.8911], ["O", 0.6711, 0.9748, 0.7073], ["Al", 0.5206, 0.3363, 0.7783], ["O", 0.619, 0.427, 0.8801], ["Al", 0.4034, 0.1499, 0.9222], ["Al", 0.6075, 0.605, 0.7748], ["O", 0.0145, 0.2446, 0.7693], ["N", 0.7155, 0.1217, 0.9501], ["Al", 0.0435, 0.5747, 0.6637], ["Al", 0.8721, 0.4721, 0.7647], ["Al", 0.752, 0.7489, 0.7356], ["N", 0.1884, 0.843, 0.5949], ["O", 0.5381, 0.8538, 0.8325], ["Al", 0.1682, 0.7704, 0.6467], ["N", 0.381, 0.815, 0.8985], ["N", 0.3097, 0.8195, 0.6707], ["N", 0.0233, 0.7385, 0.6776], ["Al", 0.8229, 0.635, 0.8172], ["Al", 0.5094, 0.8755, 0.7778], ["Al", 0.3825, 0.6933, 0.937], ["Al", 0.2991, 0.2891, 0.7191], ["Al", 0.0477, 0.0893, 0.686], ["N", 0.4745, 0.1232, 0.4731], ["O", 0.3649, 0.0302, 0.9574], ["N", 0.5098, 0.2666, 0.9417], ["Al", 0.671, 0.8913, 0.6634], ["Al", 0.6007, 0.1494, 0.5027], ["O", 0.5583, 0.801, 0.6426], ["Al", 0.4275, 0.0905, 0.6356], ["O", 0.2719, 0.1094, 0.6257], ["O", 0.1115, 0.8579, 0.8979], ["N", 0.4632, 0.4147, 0.4699], ["N", 0.4312, 0.7945, 0.9766], ["N", 0.9163, 0.7106, 0.9467], ["Al", 0.5675, 0.5321, 0.4868], ["Al", 0.6672, 0.6906, 0.5534], ["Al", 0.7314, 0.3659, 0.844], ["Al", 0.6748, 0.2833, 0.9289], ["Al", 0.4981, 0.4643, 0.7019], ["O", 0.7595, 0.2817, 0.6358], ["O", 0.5176, 0.421, 0.5945], ["Al", 0.4584, 0.5556, 0.5718], ["Al", 0.6177, 0.6447, 0.6561], ["Al", 0.8174, 0.085, 0.5154], ["N", 0.1822, 0.6063, 0.6349], ["N", 0.795, 0.0691, 0.7796], ["Al", 0.7059, 0.0012, 0.91], ["N", 0.3671, 0.8417, 0.7519], ["O", 0.4337, 0.0375, 0.6856], ["Al", 0.2465, 0.7532, 0.7768], ["Al", 0.1949, 0.1028, 0.8603], ["N", 0.6364, 0.4581, 0.6701], ["Al", 0.0454, 0.3297, 0.7184], ["Al", 0.7967, 0.4098, 0.6747], ["N", 0.2922, 0.9772, 0.8431], ["Al", 0.6326, 0.7345, 0.8492], ["Al", 0.8332, 0.1488, 0.615], ["O", 0.4835, 0.623, 0.6889], ["O", 0.3114, 0.5038, 0.5661], ["O", 0.5498, 0.6158, 0.4377], ["Al", 0.2376, 0.6404, 0.5835], ["N", 0.7772, 0.6093, 0.7623], ["Al", 0.8741, 0.7032, 0.6581], ["Al", 0.8712, 0.2035, 0.7533], ["O", 0.1168, 0.9569, 0.7034], ["Al", 0.9054, 0.8431, 0.5088], ["Al", 0.8039, 0.9975, 0.7305], ["O", 0.5566, 0.2701, 0.5299], ["O", 0.1305, 0.3899, 0.839], ["O", 0.8134, 0.7164, 0.52], ["Al", 0.6575, 0.1197, 0.808], ["O", 0.3527, 0.4125, 0.6849], ["O", 0.0568, 0.808, 0.5082], ["Al", 0.3674, 0.7125, 0.7112], ["N", 0.3298, 0.2654, 0.5466], ["N", 0.0865, 0.2925, 0.5478], ["Al", 0.0301, 0.1477, 0.5724], ["Al", 0.4135, 0.8177, 0.625], ["N", 0.1058, 0.4641, 0.6954], ["O", 0.6819, 0.6154, 0.6028], ["O", 0.6756, 0.8375, 0.5666], ["N", 0.1408, 0.1326, 0.9779], ["O", 0.3583, 0.4383, 0.883], ["Al", 0.2412, 0.8386, 0.872], ["N", 0.8704, 0.3521, 0.7228], ["N", 0.862, 0.4777, 0.552], ["O", 0.9871, 0.581, 0.4775], ["O", 0.3701, 0.3957, 0.9851], ["N", 0.5119, 0.0454, 0.785], ["N", 0.0042, 0.2991, 0.949], ["O", 0.8735, 0.8583, 0.7377], ["N", 0.5502, 0.6106, 0.5318], ["Al", 0.6097, 0.3453, 0.6312], ["Al", 0.0273, 0.8355, 0.7222], ["O", 0.4222, 0.3695, 0.8192], ["Al", 0.1122, 0.195, 0.9263], ["Al", 0.0027, 0.4915, 0.8385], ["Al", 0.9865, 0.9395, 0.8907], ["O", 0.8459, 0.9154, 0.9163], ["Al", 0.2673, 0.9907, 0.5879], ["N", 0.8874, 0.5346, 0.65], ["Al", 0.222, 0.3765, 0.5663], ["Al", 0.754, 0.7714, 0.9365], ["O", 0.7384, 0.1784, 0.4792], ["O", 0.9647, 0.9093, 0.836], ["O", 0.926, 0.9165, 0.5579], ["Al", 0.3012, 0.9447, 0.71], ["Al", 0.4676, 0.287, 0.5717], ["O", 0.5142, 0.2144, 0.6197], ["Al", 0.9281, 0.336, 0.5366], ["O", 0.2048, 0.7496, 0.8297], ["N", 0.845, 0.4605, 0.8208], ["Al", 0.1097, 0.6615, 0.5002], ["O", 0.2113, 0.366, 0.7561], ["N", 0.8933, 0.9801, 0.4792], ["N", 0.2623, 0.2065, 0.8995], ["N", 0.4564, 0.2653, 0.7329], ["N", 0.968, 0.6588, 0.8423], ["Al", 0.2017, 0.187, 0.5243], ["N", 0.0088, 0.1373, 0.6295], ["O", 0.7602, 0.7933, 0.8203], ["N", 0.7402, 0.9932, 0.62], ["N", 0.0302, 0.103, 0.8844], ["O", 0.2047, 0.3544, 0.6203], ["Al", 0.1598, 0.2163, 0.6385], ["N", 0.8014, 0.286, 0.8888], ["N", 0.2476, 0.2253, 0.4736], ["O", 0.2204, 0.6608, 0.4651], ["O", 0.3935, 0.6863, 0.5957], ["O", 0.7267, 0.5577, 0.472], ["Al", 0.8723, 0.1513, 0.8753], ["Al", 0.0888, 0.8927, 0.5538], ["Al", 0.8185, 0.9442, 0.8206], ["Al", 0.2894, 0.3243, 0.8534], ["O", 0.0283, 0.5054, 0.7752], ["O", 0.8746, 0.7319, 0.6052], ["N", 0.4411, 0.9693, 0.5965], ["O", 0.9082, 0.0996, 0.7105], ["Al", 0.1373, 0.2931, 0.7962], ["N", 0.2733, 0.5785, 0.9522], ["Al", 0.4653, 0.1074, 0.7335], ["Al", 0.8916, 0.3837, 0.9236], ["Al", 0.9101, 0.6421, 0.8954], ["N", 0.8749, 0.1793, 0.5571], ["N", 0.5627, 0.6047, 0.8274], ["Al", 0.3338, 0.0706, 0.7976], ["Al", 0.8149, 0.8694, 0.591], ["N", 0.3536, 0.8825, 0.4594], ["O", 0.4934, 0.5725, 0.9254], ["N", 0.1509, 0.0477, 0.5505], ["N", 0.7472, 0.0511, 0.8574], ["Al", 0.3803, 0.4614, 0.9343], ["Al", 0.4378, 0.9303, 0.8626], ["Al", 0.4022, 0.2711, 0.4908], ["Al", 0.1608, 0.5164, 0.7454], ["N", 0.8939, 0.3618, 0.4693], ["Al", 0.231, 0.4667, 0.6576], ["N", 0.2679, 0.6283, 0.744], ["N", 0.151, 0.2189, 0.6941], ["Al", 0.6502, 0.5479, 0.9184], ["Al", 0.8504, 0.5634, 0.5061], ["O", 0.0906, 0.8001, 0.7691], ["O", 0.6287, 0.8782, 0.9309], ["O", 0.6679, 0.0453, 0.5354], ["O", 0.127, 0.6174, 0.5486], ["Al", 0.4889, 0.4778, 0.852], ["Al", 0.8357, 0.5642, 0.5974], ["Al", 0.4629, 0.9078, 0.9393], ["N", 0.2441, 0.1952, 0.8175], ["N", 0.7469, 0.4345, 0.9499], ["Al", 0.0491, 0.7809, 0.8216], ["O", 0.4955, 0.0355, 0.8977], ["O", 0.6044, 0.7627, 0.7568], ["N", 0.6695, 0.66, 0.9752], ["N", 0.653, 0.2792, 0.805], ["N", 0.737, 0.7427, 0.6805], ["Al", 0.6057, 0.9716, 0.5792], ["O", 0.5422, 0.4791, 0.7533], ["O", 0.3057, 0.0716, 0.7447], ["O", 0.9594, 0.4947, 0.8951]]}, "definitions": "The barrier for holes is the channel's valence edge less the insulator's, and that for electrons is the insulator's conduction edge less the channel's. By our own rule, the glass's valence edge passes over one filled level for every 20 anions, which in oxides usually puts it 0.2 to 0.7 eV under the highest, and with nitrogen can put it further. Its conduction edge passes over up to as many empty levels that are spread over fewer than ten atoms.", "notes_on_the_results": {"why_null": "Most of this design's stacks have no gap, so charge can cross their interfaces and pin the line-up. The mean barriers are left null, as are those of each stack with no gap."}, "run_times": ["r²SCAN and HSE06 on the channel's crystal in our DFT code (8 atoms): 44 s on 16 vCPUs (Intel Xeon).", "melt, quench and vibrations of the glass with PET-MAD, 6 runs (132 atoms): 2,852 to 2,933 s each on 4 vCPUs (AMD EPYC).", "r²SCAN relaxation of the glass in our DFT code, 6 runs (132 atoms): 133 to 817 s each on 16 vCPUs (AMD EPYC, Intel Xeon).", "levels of the glass in our DFT code, once with HSE06 and twice with dielectric-dependent PBE0, 6 runs (132 atoms): 118 to 254 s each on 16 vCPUs (AMD EPYC, Intel Xeon).", "melt and quench of the insulator on the channel with PET-MAD, 10 runs (268 atoms): 638 to 1,777 s each on 16 vCPUs (AMD EPYC, Intel Xeon).", "r²SCAN relaxation of the stack in our DFT code, 10 runs (268 atoms): 282 to 607 s each on 16 vCPUs (AMD EPYC, Intel Xeon)."]}